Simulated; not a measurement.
{"formula": "LuNi4B", "space_group": "P6/mmm", "property": "dilute substitutional solute", "of": {"solute": "Si"}, "method": {"name": "r²SCAN supercell, relaxed in a fixed cell and corrected for its strain", "program": "dft", "known_error": "In pure non-magnetic metals, plain r²SCAN missed 22 measured heats of solution by 0.13 eV on average and up to 0.5, 32 changes of volume by 0.6 Å³ and up to 3.8, with transition metals' the worst, and 18 bindings with a vacancy by 0.07 eV and up to 0.2, and all three heats at saturation were 0.3 to 0.7 eV too high; no compound was checked."}, "notes": ["One atom of Si took the place of one of Ni or B or Lu in a supercell of 96 atoms that repeats every 9.8 Å, and the atoms were relaxed in the fixed cell. Each of five unlike sites was calculated.", "An element's sites are numbered in the order in which the structure lists them."], "values": {"replaces": "Ni", "site": ["Ni", "2c", "1/3", "2/3", 0], "heat_of_solution_from_its_element_eV": -1.48, "chemical_potential_of_the_replaced_atom_for_that_heat_from_its_element_eV": -0.3, "heat_of_solution_at_saturation_eV": -0.13, "change_of_volume_Å3_per_solute_atom": 0.8}, "structure": {"cell": {"a": 4.883, "c": 6.868}, "sites": [["Lu", "1a", 0, 0, 0], ["Lu", "1b", 0, 0, 0.5], ["Ni", "2c", "1/3", "2/3", 0], ["Ni", "6i", 0.5, 0, 0.2906], ["B", "2d", "1/3", "2/3", 0.5]], "relaxed_in": "r²SCAN", "starting_structure": "a calculated one from the Materials Project"}, "ground_state": {"method": "r²SCAN", "program": "dft", "energy_above_hull_meV_per_atom": 0, "magnetic_order": "none"}, "notes_on_the_results": {"notes": ["Its heat of solution on Ni1 is −1.48 eV, counted from Si (space group Fd-3m), so dissolving it gives off heat. That is for the growth of the host that favours the solute most, with a chemical potential, counted from the element at 0 K, of −0.30 eV for Ni, in equilibrium with solid LuNi₂B₂ (structure by analogy) and solid Lu₃Ni₇B₂ from the Materials Project. The heat would be −0.67 eV on B, −0.43 eV on Ni2, 0.96 eV on Lu1 and 1.51 eV on Lu2, in the growth that favours each. So those differences needn't be site preferences. The Si prefers the site of Ni1 to that of B by 1.30 eV where the host is grown poorest in Ni, the site of Ni1 to that of B by 0.58 eV where it is poorest in B, and the site of Ni1 to that of B by 0.66 eV where it is poorest in Lu. At saturation the heat on Ni1 is −0.13 eV, with chemical potentials, counted from the elements at 0 K, of −1.28 eV for Si and −0.24 eV for Ni, in equilibrium with solid Lu₂Ni₃B₆ from the Materials Project, solid LuNi₄Si (structure by analogy) and solid LuNi₅Si₃ from the Materials Project. That heat depends on how stable solid LuNi₄Si really is, for which only a predicted structure was used. With little or no cost even then, it may dissolve far beyond the dilute limit, or form a compound that isn't listed.", "With the Si on Ni1, relaxing moves the nearest atoms: 9 Ni by 0.04 Å inwards; 3 Lu by 0.12 Å outwards. The Si stays on the site, and as nearest neighbours has 9 Ni at 2.40 to 2.79 Å and 3 Lu at 2.94 Å. By the cell's stress and the host's bulk modulus, each atom of Si would swell the crystal by 0.8 Å³, or 6% of a mean atom's volume. This state has no moments, and no run started with one on the solute.", "On B the Si would change the volume by +8.6 Å³, and has 6 Ni at 2.18 Å. On Ni2 it would change the volume by +1.3 Å³, and has 2 B at 2.20 Å and 6 Ni at 2.26 to 2.40 Å. On Lu1 it would change the volume by −2.0 Å³, ends 0.81 Å off the site, and has 6 Ni at 2.27 to 2.56 Å. On Lu2 it would change the volume by −2.9 Å³, ends 0.67 Å off the site, and has 2 B at 2.33 Å and 6 Ni at 2.37 to 2.46 Å.", "No site between the atoms was calculated. Each cell was relaxed again after the Si had been pushed 0.3 Å off its place, so that no symmetry could hold it. That lowered the cell's energy by 0.24 eV for the lone Si on Lu1 and 0.16 eV for the lone Si on Lu2, and the results above are for those forms. A lower form may still have been missed. Zero-point motion and the entropy of vibrations are left out."]}, "run_times": {"this_property": ["Choice of a supercell: 2 s on 16 vCPUs (Intel Xeon).", "r²SCAN single point, 3 runs (12 atoms, 1,440 k-points): 38 to 42 s each on 4 vCPUs (Intel Xeon), summing to 2.0 min.", "r²SCAN single point, 13 runs (96 atoms): from 1.9 min (18 k-points, spin-polarised) to 15 min (180 k-points) on 16 vCPUs (Intel Xeon), summing to 73 min.", "r²SCAN single point (96 atoms, 180 k-points): 21 min on 32 vCPUs (Intel Xeon).", "r²SCAN relaxation in a fixed cell, 17 runs (96 atoms, 18 k-points): from 63 s (5 steps) to 7.6 min (7 steps) on 16 vCPUs (Intel Xeon), summing to 52 min.", "Together these used 45 vCPU-hours.", "Its runs, timed or not, include those on the perfect crystal, but not any shared ones behind its elements' energies and its competing phases."]}}